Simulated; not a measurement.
{"material": "amorphous Sc₀.₇Hf₀.₃O₁.₆₅ on GaN", "family": "amorphous insulators on GaN and silicon carbide", "design": {"channel": "GaN", "host": "Sc", "guest": "Hf", "share": 0.3, "nitrogen": 0}, "what": "one periodic stack of amorphous Sc₀.₇Hf₀.₃O₁.₆₅ and GaN(0001), with two interfaces", "formula": "Ga120Hf12Sc28H18N120O75", "method": "Quenched from the melt with the learned potential PET-MAD, and partly relaxed in r²SCAN with the channel's inner planes held. The barriers use this stack's line-up, HSE06 edges for the channel, and dielectric-dependent PBE0 edges for the vibrating glass. The channel is two mirrored halves, whose backs are capped with hydrogen and face each other across a gap.", "check_against_measurements": {"summary": "Barriers for holes were compared with 18 photoemission values from three groups, mostly of simple oxides on GaN. A change of insulator within one group's values was 0.63 eV off, against 1.03 eV for predicting no change, but among the metal oxides alone it was hardly better than predicting no change. Barriers for electrons failed the same check (1.6 eV off, no better than no change), and oxynitrides, the interface's own dipole and the other properties are unchecked.", "properties": {"barrier for holes": {"bar": "missed, with an error in a change of 0.63 eV, where 0.5 was allowed and predicting no change gives 1.03", "least_change_taken_as_resolved": "0.65 eV"}}, "failed": {"barrier for electrons": "an error in a change of 1.63 eV, against a bar of 0.50 and 1.60 for predicting no change"}}, "known_limit": "Against 12 measured cases on GaN and SiC, ten of this method's conduction edges were within about 0.8 eV, as often high as low. MgO's was about 3 eV too low, and that of an oxide of Al and Ti 1.5 eV too high. So a change in the barrier for electrons between insulators was no better than predicting none.", "caveats": ["By our own rule, a cell is partly crystallised if its cations' strongest Bragg peak is over half a perfect crystal's. Glassy ones have 0.15 to 0.4 of it, and some lie between.", "The hybrid's gaps of these glasses can miss those of real films by about 2 eV either way. Silica's is 9.9 eV against a measured 8.9 (Afanas'ev and Stesmans, 2000), and MgO's barriers on GaN are 2.3 eV for holes and 0.1 for electrons, against a measured 1.2 and 2.8 (Supardan and colleagues, 2019)."], "quench_ps": 13.8, "partly_crystallised": false, "strongest_bragg_peak_of_the_cations": 0.453, "barriers_ev": {"electrons": 1.47, "holes": 1.341}, "r2scan_gap_at_one_k_point_ev": 2.407, "largest_force_left_ev_angstrom": 0.037, "structure_from_learned_potential": {"lattice_angstrom": [[9.567, 5.524, 0.0], [-9.567, 5.524, 0.0], [0.0, 0.0, 44.325]], "sites_fractional": [["Ga", 0.0074, 0.5018, 0.6348], ["Ga", 0.1692, 0.8329, 0.6313], ["Ga", 0.0065, 0.0018, 0.6323], ["Ga", 0.1722, 0.3388, 0.6332], ["Ga", 0.3383, 0.6717, 0.6335], ["Ga", 0.3382, 0.1689, 0.6311], ["Ga", 0.5051, 0.5034, 0.6331], ["Ga", 0.673, 0.8364, 0.6333], ["Ga", 0.5025, 0.0011, 0.6318], ["Ga", 0.6674, 0.3312, 0.6333], ["Ga", 0.8372, 0.6668, 0.6336], ["Ga", 0.8356, 0.1677, 0.6333], ["N", 0.1696, 0.6658, 0.618], ["N", 0.3355, 0.0011, 0.6176], ["N", 0.1702, 0.1706, 0.6183], ["N", 0.3389, 0.5046, 0.619], ["N", 0.5058, 0.8349, 0.6187], ["N", 0.5058, 0.3372, 0.618], ["N", 0.672, 0.6689, 0.6186], ["N", 0.8394, 0.0027, 0.6186], ["N", 0.6698, 0.1681, 0.6181], ["N", 0.8373, 0.4989, 0.62], ["N", 0.0013, 0.8334, 0.6183], ["N", 0.0031, 0.3342, 0.6193], ["Ga", 0.1668, 0.6658, 0.5744], ["Ga", 0.3336, 0.0001, 0.5739], ["Ga", 0.1668, 0.1674, 0.5743], ["Ga", 0.3342, 0.5008, 0.5747], ["Ga", 0.5007, 0.8331, 0.5746], ["Ga", 0.5013, 0.3343, 0.5742], ["Ga", 0.6675, 0.667, 0.5747], ["Ga", 0.834, 0.0004, 0.5746], ["Ga", 0.6673, 0.1671, 0.5743], ["Ga", 0.8341, 0.4998, 0.5752], ["Ga", 0.9997, 0.8331, 0.5743], ["Ga", 0.0003, 0.3336, 0.575], ["N", 0.0, 0.5, 0.56], ["N", 0.1667, 0.8333, 0.56], ["N", 0.0, 0.0, 0.56], ["N", 0.1667, 0.3333, 0.56], ["N", 0.3333, 0.6667, 0.56], ["N", 0.3333, 0.1667, 0.56], ["N", 0.5, 0.5, 0.56], ["N", 0.6667, 0.8333, 0.56], ["N", 0.5, 0.0, 0.56], ["N", 0.6667, 0.3333, 0.56], ["N", 0.8333, 0.6667, 0.56], ["N", 0.8333, 0.1667, 0.56], ["Ga", 0.0, 0.5, 0.5158], ["Ga", 0.1667, 0.8333, 0.5158], ["Ga", 0.0, 0.0, 0.5158], ["Ga", 0.1667, 0.3333, 0.5158], ["Ga", 0.3333, 0.6667, 0.5158], ["Ga", 0.3333, 0.1667, 0.5158], ["Ga", 0.5, 0.5, 0.5158], ["Ga", 0.6667, 0.8333, 0.5158], ["Ga", 0.5, 0.0, 0.5158], ["Ga", 0.6667, 0.3333, 0.5158], ["Ga", 0.8333, 0.6667, 0.5158], ["Ga", 0.8333, 0.1667, 0.5158], ["N", 0.1667, 0.6667, 0.5014], ["N", 0.3333, 1.0, 0.5014], ["N", 0.1667, 0.1667, 0.5014], ["N", 0.3333, 0.5, 0.5014], ["N", 0.5, 0.8333, 0.5014], ["N", 0.5, 0.3333, 0.5014], ["N", 0.6667, 0.6667, 0.5014], ["N", 0.8333, 1.0, 0.5014], ["N", 0.6667, 0.1667, 0.5014], ["N", 0.8333, 0.5, 0.5014], ["N", 0.0, 0.8333, 0.5014], ["N", 1.0, 0.3333, 0.5014], ["Ga", 0.1667, 0.6667, 0.4572], ["Ga", 0.3333, 1.0, 0.4572], ["Ga", 0.1667, 0.1667, 0.4572], ["Ga", 0.3333, 0.5, 0.4572], ["Ga", 0.5, 0.8333, 0.4572], ["Ga", 0.5, 0.3333, 0.4572], ["Ga", 0.6667, 0.6667, 0.4572], ["Ga", 0.8333, 1.0, 0.4572], ["Ga", 0.6667, 0.1667, 0.4572], ["Ga", 0.8333, 0.5, 0.4572], ["Ga", 0.0, 0.8333, 0.4572], ["Ga", 1.0, 0.3333, 0.4572], ["N", 0.0, 0.5, 0.4428], ["N", 0.1667, 0.8333, 0.4428], ["N", 0.0, 0.0, 0.4428], ["N", 0.1667, 0.3333, 0.4428], ["N", 0.3333, 0.6667, 0.4428], ["N", 0.3333, 0.1667, 0.4428], ["N", 0.5, 0.5, 0.4428], ["N", 0.6667, 0.8333, 0.4428], ["N", 0.5, 0.0, 0.4428], ["N", 0.6667, 0.3333, 0.4428], ["N", 0.8333, 0.6667, 0.4428], ["N", 0.8333, 0.1667, 0.4428], ["Ga", 0.0, 0.5, 0.3986], ["Ga", 0.1667, 0.8333, 0.3986], ["Ga", 0.0, 0.0, 0.3986], ["Ga", 0.1667, 0.3333, 0.3986], ["Ga", 0.3333, 0.6667, 0.3986], ["Ga", 0.3333, 0.1667, 0.3986], ["Ga", 0.5, 0.5, 0.3986], ["Ga", 0.6667, 0.8333, 0.3986], ["Ga", 0.5, 0.0, 0.3986], ["Ga", 0.6667, 0.3333, 0.3986], ["Ga", 0.8333, 0.6667, 0.3986], ["Ga", 0.8333, 0.1667, 0.3986], ["N", 0.1667, 0.6667, 0.3842], ["N", 0.3333, 1.0, 0.3842], ["N", 0.1667, 0.1667, 0.3842], ["N", 0.3333, 0.5, 0.3842], ["N", 0.5, 0.8333, 0.3842], ["N", 0.5, 0.3333, 0.3842], ["N", 0.6667, 0.6667, 0.3842], ["N", 0.8333, 1.0, 0.3842], ["N", 0.6667, 0.1667, 0.3842], ["N", 0.8333, 0.5, 0.3842], ["N", 0.0, 0.8333, 0.3842], ["N", 1.0, 0.3333, 0.3842], ["H", 0.3333, 1.0, 0.3612], ["H", 0.1667, 0.1667, 0.3612], ["H", 0.3333, 0.5, 0.3612], ["H", 0.5, 0.8333, 0.3612], ["H", 0.6667, 0.6667, 0.3612], ["H", 0.6667, 0.1667, 0.3612], ["H", 0.8333, 0.5, 0.3612], ["H", 0.0, 0.8333, 0.3612], ["H", 1.0, 0.3333, 0.3612], ["Ga", 0.9953, 0.4963, 0.0027], ["Ga", 0.1643, 0.8313, 0.9996], ["Ga", 0.9964, 0.9998, 0.0001], ["Ga", 0.1622, 0.3324, 0.9996], ["Ga", 0.3282, 0.6641, 0.9989], ["Ga", 0.3289, 0.1636, 0.999], ["Ga", 0.4987, 0.498, 0.0008], ["Ga", 0.6638, 0.8321, 0.0011], ["Ga", 0.4996, 0.0007, 0.0001], ["Ga", 0.6639, 0.3318, 0.9991], ["Ga", 0.8332, 0.6658, 0.9998], ["Ga", 0.8299, 0.1678, 0.0016], ["N", 0.1642, 0.665, 0.0146], ["N", 0.3324, 0.9996, 0.014], ["N", 0.1648, 0.1668, 0.0141], ["N", 0.3311, 0.499, 0.0135], ["N", 0.4949, 0.8305, 0.0141], ["N", 0.4966, 0.3297, 0.014], ["N", 0.6657, 0.6655, 0.0146], ["N", 0.8298, 0.9992, 0.0145], ["N", 0.6638, 0.1676, 0.015], ["N", 0.8281, 0.4979, 0.0148], ["N", 0.9969, 0.8332, 0.0143], ["N", 0.9975, 0.3312, 0.016], ["Ga", 0.1671, 0.6671, 0.0586], ["Ga", 0.3334, 0.0002, 0.0581], ["Ga", 0.1669, 0.1669, 0.0582], ["Ga", 0.333, 0.5, 0.0581], ["Ga", 0.499, 0.8329, 0.0584], ["Ga", 0.4996, 0.3324, 0.0582], ["Ga", 0.667, 0.6665, 0.0586], ["Ga", 0.8332, 0.9999, 0.0587], ["Ga", 0.6662, 0.1671, 0.0587], ["Ga", 0.832, 0.4996, 0.0587], ["Ga", 0.9996, 0.8333, 0.0583], ["Ga", 0.0, 0.3329, 0.0593], ["N", 0.0, 0.5, 0.073], ["N", 0.1667, 0.8333, 0.073], ["N", 0.0, 0.0, 0.073], ["N", 0.1667, 0.3333, 0.073], ["N", 0.3333, 0.6667, 0.073], ["N", 0.3333, 0.1667, 0.073], ["N", 0.5, 0.5, 0.073], ["N", 0.6667, 0.8333, 0.073], ["N", 0.5, 0.0, 0.073], ["N", 0.6667, 0.3333, 0.073], ["N", 0.8333, 0.6667, 0.073], ["N", 0.8333, 0.1667, 0.073], ["Ga", 0.0, 0.5, 0.1172], ["Ga", 0.1667, 0.8333, 0.1172], ["Ga", 0.0, 0.0, 0.1172], ["Ga", 0.1667, 0.3333, 0.1172], ["Ga", 0.3333, 0.6667, 0.1172], ["Ga", 0.3333, 0.1667, 0.1172], ["Ga", 0.5, 0.5, 0.1172], ["Ga", 0.6667, 0.8333, 0.1172], ["Ga", 0.5, 0.0, 0.1172], ["Ga", 0.6667, 0.3333, 0.1172], ["Ga", 0.8333, 0.6667, 0.1172], ["Ga", 0.8333, 0.1667, 0.1172], ["N", 0.1667, 0.6667, 0.1316], ["N", 0.3333, 1.0, 0.1316], ["N", 0.1667, 0.1667, 0.1316], ["N", 0.3333, 0.5, 0.1316], ["N", 0.5, 0.8333, 0.1316], ["N", 0.5, 0.3333, 0.1316], ["N", 0.6667, 0.6667, 0.1316], ["N", 0.8333, 1.0, 0.1316], ["N", 0.6667, 0.1667, 0.1316], ["N", 0.8333, 0.5, 0.1316], ["N", 0.0, 0.8333, 0.1316], ["N", 1.0, 0.3333, 0.1316], ["Ga", 0.1667, 0.6667, 0.1758], ["Ga", 0.3333, 1.0, 0.1758], ["Ga", 0.1667, 0.1667, 0.1758], ["Ga", 0.3333, 0.5, 0.1758], ["Ga", 0.5, 0.8333, 0.1758], ["Ga", 0.5, 0.3333, 0.1758], ["Ga", 0.6667, 0.6667, 0.1758], ["Ga", 0.8333, 1.0, 0.1758], ["Ga", 0.6667, 0.1667, 0.1758], ["Ga", 0.8333, 0.5, 0.1758], ["Ga", 0.0, 0.8333, 0.1758], ["Ga", 1.0, 0.3333, 0.1758], ["N", 0.0, 0.5, 0.1902], ["N", 0.1667, 0.8333, 0.1902], ["N", 0.0, 0.0, 0.1902], ["N", 0.1667, 0.3333, 0.1902], ["N", 0.3333, 0.6667, 0.1902], ["N", 0.3333, 0.1667, 0.1902], ["N", 0.5, 0.5, 0.1902], ["N", 0.6667, 0.8333, 0.1902], ["N", 0.5, 0.0, 0.1902], ["N", 0.6667, 0.3333, 0.1902], ["N", 0.8333, 0.6667, 0.1902], ["N", 0.8333, 0.1667, 0.1902], ["Ga", 0.0, 0.5, 0.2344], ["Ga", 0.1667, 0.8333, 0.2344], ["Ga", 0.0, 0.0, 0.2344], ["Ga", 0.1667, 0.3333, 0.2344], ["Ga", 0.3333, 0.6667, 0.2344], ["Ga", 0.3333, 0.1667, 0.2344], ["Ga", 0.5, 0.5, 0.2344], ["Ga", 0.6667, 0.8333, 0.2344], ["Ga", 0.5, 0.0, 0.2344], ["Ga", 0.6667, 0.3333, 0.2344], ["Ga", 0.8333, 0.6667, 0.2344], ["Ga", 0.8333, 0.1667, 0.2344], ["N", 0.1667, 0.6667, 0.2488], ["N", 0.3333, 1.0, 0.2488], ["N", 0.1667, 0.1667, 0.2488], ["N", 0.3333, 0.5, 0.2488], ["N", 0.5, 0.8333, 0.2488], ["N", 0.5, 0.3333, 0.2488], ["N", 0.6667, 0.6667, 0.2488], ["N", 0.8333, 1.0, 0.2488], ["N", 0.6667, 0.1667, 0.2488], ["N", 0.8333, 0.5, 0.2488], ["N", 0.0, 0.8333, 0.2488], ["N", 1.0, 0.3333, 0.2488], ["H", 0.3333, 1.0, 0.2718], ["H", 0.1667, 0.1667, 0.2718], ["H", 0.3333, 0.5, 0.2718], ["H", 0.5, 0.8333, 0.2718], ["H", 0.6667, 0.6667, 0.2718], ["H", 0.6667, 0.1667, 0.2718], ["H", 0.8333, 0.5, 0.2718], ["H", 0.0, 0.8333, 0.2718], ["H", 1.0, 0.3333, 0.2718], ["O", 0.0379, 0.265, 0.8434], ["O", 0.2542, 0.194, 0.8495], ["O", 0.6602, 0.3193, 0.6765], ["Sc", 0.184, 0.4167, 0.8148], ["Hf", 0.1144, 0.005, 0.8692], ["Sc", 0.857, 0.5097, 0.933], ["O", 0.0456, 0.2605, 0.7848], ["O", 0.2375, 0.6963, 0.7291], ["Sc", 0.8589, 0.0083, 0.698], ["O", 0.3285, 0.6838, 0.6751], ["O", 0.9746, 0.9681, 0.8359], ["O", 0.2052, 0.8254, 0.7825], ["Hf", 0.9028, 0.076, 0.8107], ["Hf", 0.7205, 0.4363, 0.7638], ["O", 0.994, 0.8376, 0.8976], ["O", 0.0907, 0.1213, 0.902], ["O", 0.013, 0.4953, 0.677], ["Sc", 0.4243, 0.0249, 0.8769], ["O", 0.4838, 0.9796, 0.7915], ["O", 0.2642, 0.0048, 0.8981], ["O", 0.7407, 0.8987, 0.7912], ["O", 0.8358, 0.5833, 0.8562], ["O", 0.2107, 0.9395, 0.7257], ["O", 0.8716, 0.8474, 0.7209], ["Sc", 0.0201, 0.7008, 0.8742], ["O", 0.7759, 0.1449, 0.7845], ["O", 0.7997, 0.3418, 0.9036], ["Hf", 0.4761, 0.3207, 0.9317], ["Hf", 0.5022, 0.549, 0.8739], ["Hf", 0.9092, 0.2493, 0.7493], ["O", 0.7032, 0.8391, 0.6746], ["O", 0.0277, 0.0112, 0.6751], ["O", 0.6477, 0.5693, 0.782], ["Sc", 0.494, 0.8211, 0.9374], ["O", 0.1332, 0.3386, 0.9585], ["O", 0.065, 0.349, 0.9034], ["Sc", 0.6099, 0.9331, 0.7633], ["Sc", 0.0879, 0.9107, 0.8035], ["Hf", 0.2067, 0.5239, 0.7031], ["O", 0.1788, 0.5878, 0.8023], ["O", 0.6596, 0.3238, 0.956], ["O", 0.5351, 0.2086, 0.9041], ["Sc", 0.8833, 0.2522, 0.8715], ["Sc", 0.4977, 0.3454, 0.6978], ["Hf", 0.0798, 0.6192, 0.7614], ["O", 0.057, 0.4454, 0.7375], ["O", 0.346, 0.1965, 0.6719], ["O", 0.3184, 0.4925, 0.8533], ["O", 0.6479, 0.5071, 0.9058], ["O", 0.5485, 0.714, 0.904], ["O", 0.7556, 0.0567, 0.7299], ["O", 0.8127, 0.1056, 0.9055], ["Sc", 0.6824, 0.6795, 0.7001], ["Sc", 0.1859, 0.1905, 0.6953], ["O", 0.0044, 0.0078, 0.7773], ["O", 0.3285, 0.2424, 0.7298], ["Sc", 0.1364, 0.5139, 0.9345], ["O", 0.7526, 0.057, 0.8436], ["O", 0.9074, 0.7386, 0.7953], ["O", 0.5, 0.1669, 0.8435], ["O", 0.3441, 0.5063, 0.7302], ["Sc", 0.8188, 0.8098, 0.7648], ["Sc", 0.6783, 0.3757, 0.8697], ["O", 0.2739, 0.1062, 0.7891], ["Sc", 0.6481, 0.1666, 0.815], ["Sc", 0.666, 0.659, 0.9372], ["Sc", 0.0304, 0.8256, 0.7028], ["Hf", 0.9855, 0.1718, 0.9341], ["O", 0.4493, 0.7258, 0.7855], ["O", 0.6411, 0.7231, 0.8491], ["O", 0.6465, 0.8106, 0.9594], ["O", 0.49, 0.9989, 0.7315], ["Sc", 0.4123, 0.2646, 0.8187], ["Sc", 0.1956, 0.3092, 0.8776], ["O", 0.374, 0.3808, 0.9026], ["O", 0.1565, 0.8634, 0.8445], ["O", 0.9524, 0.6412, 0.7311], ["O", 0.9819, 0.4864, 0.9613], ["Sc", 0.1827, 0.202, 0.7637], ["O", 0.1657, 0.8271, 0.6723], ["O", 0.8146, 0.1456, 0.6747], ["O", 0.1592, 0.8406, 0.9592], ["O", 0.6195, 0.74, 0.7405], ["O", 0.3245, 0.1669, 0.9565], ["O", 0.6599, 0.4901, 0.7241], ["O", 0.5784, 0.2768, 0.7871], ["O", 0.0438, 0.598, 0.9078], ["Sc", 0.8468, 0.487, 0.698], ["O", 0.0358, 0.1784, 0.7266], ["O", 0.0026, 0.0214, 0.9582], ["O", 0.5279, 0.5133, 0.6748], ["O", 0.3189, 0.6632, 0.9558], ["O", 0.8972, 0.4678, 0.7804], ["Hf", 0.6735, 0.1556, 0.929], ["O", 0.8447, 0.6585, 0.6761], ["Sc", 0.6201, 0.885, 0.8675], ["Sc", 0.3292, 0.8616, 0.6994], ["Hf", 0.4696, 0.5767, 0.7648], ["O", 0.4962, 0.0005, 0.673], ["O", 0.8271, 0.1734, 0.9598], ["Sc", 0.7429, 0.6423, 0.8258], ["O", 0.7668, 0.3132, 0.7307], ["O", 0.4342, 0.8557, 0.8503], ["O", 0.5162, 0.491, 0.959], ["O", 0.782, 0.3132, 0.8434], ["O", 0.3328, 0.3901, 0.7911], ["O", 0.8233, 0.6507, 0.9576], ["O", 0.5456, 0.9689, 0.9022], ["Hf", 0.3407, 0.7914, 0.81], ["Sc", 0.1394, 0.9686, 0.9351], ["O", 0.5298, 0.0036, 0.9588], ["Sc", 0.3511, 0.0184, 0.7589], ["Sc", 0.6515, 0.1318, 0.7003], ["O", 0.5621, 0.4468, 0.8435], ["O", 0.1866, 0.3562, 0.6754]]}, "structure_after_r2scan": {"lattice_angstrom": [[9.567, 5.524, 0.0], [-9.567, 5.524, 0.0], [0.0, 0.0, 44.325]], "sites_fractional": [["Ga", 0.0066, 0.5013, 0.6347], ["Ga", 0.169, 0.8327, 0.6316], ["Ga", 0.0063, 0.0019, 0.6323], ["Ga", 0.1715, 0.3389, 0.633], ["Ga", 0.3375, 0.6712, 0.6337], ["Ga", 0.3375, 0.1691, 0.631], ["Ga", 0.5046, 0.5031, 0.633], ["Ga", 0.6724, 0.8357, 0.6333], ["Ga", 0.5016, 0.0008, 0.632], ["Ga", 0.6669, 0.3308, 0.6334], ["Ga", 0.8367, 0.6663, 0.6337], ["Ga", 0.8348, 0.167, 0.6333], ["N", 0.1693, 0.6658, 0.6181], ["N", 0.3349, 0.0011, 0.6177], ["N", 0.1698, 0.1709, 0.6182], ["N", 0.3386, 0.5047, 0.619], ["N", 0.5052, 0.8347, 0.6188], ["N", 0.5055, 0.3372, 0.618], ["N", 0.6718, 0.6686, 0.6187], ["N", 0.8388, 0.0022, 0.6186], ["N", 0.6691, 0.1676, 0.6182], ["N", 0.8367, 0.4986, 0.62], ["N", 0.0012, 0.8332, 0.6185], ["N", 0.0023, 0.3339, 0.6192], ["Ga", 0.1668, 0.6659, 0.5745], ["Ga", 0.3336, 0.0001, 0.574], ["Ga", 0.1668, 0.1675, 0.5743], ["Ga", 0.3342, 0.5009, 0.5748], ["Ga", 0.5006, 0.8331, 0.5747], ["Ga", 0.5014, 0.3344, 0.5743], ["Ga", 0.6675, 0.667, 0.5747], ["Ga", 0.8339, 0.0003, 0.5747], ["Ga", 0.6671, 0.1671, 0.5744], ["Ga", 0.834, 0.4997, 0.5753], ["Ga", 0.9997, 0.8331, 0.5745], ["Ga", 0.0002, 0.3335, 0.575], ["N", 0.0, 0.5, 0.56], ["N", 0.1667, 0.8333, 0.56], ["N", 0.0, 0.0, 0.56], ["N", 0.1667, 0.3333, 0.56], ["N", 0.3333, 0.6667, 0.56], ["N", 0.3333, 0.1667, 0.56], ["N", 0.5, 0.5, 0.56], ["N", 0.6667, 0.8333, 0.56], ["N", 0.5, 0.0, 0.56], ["N", 0.6667, 0.3333, 0.56], ["N", 0.8333, 0.6667, 0.56], ["N", 0.8333, 0.1667, 0.56], ["Ga", 0.0, 0.5, 0.5158], ["Ga", 0.1667, 0.8333, 0.5158], ["Ga", 0.0, 0.0, 0.5158], ["Ga", 0.1667, 0.3333, 0.5158], ["Ga", 0.3333, 0.6667, 0.5158], ["Ga", 0.3333, 0.1667, 0.5158], ["Ga", 0.5, 0.5, 0.5158], ["Ga", 0.6667, 0.8333, 0.5158], ["Ga", 0.5, 0.0, 0.5158], ["Ga", 0.6667, 0.3333, 0.5158], ["Ga", 0.8333, 0.6667, 0.5158], ["Ga", 0.8333, 0.1667, 0.5158], ["N", 0.1667, 0.6667, 0.5014], ["N", 0.3333, 1.0, 0.5014], ["N", 0.1667, 0.1667, 0.5014], ["N", 0.3333, 0.5, 0.5014], ["N", 0.5, 0.8333, 0.5014], ["N", 0.5, 0.3333, 0.5014], ["N", 0.6667, 0.6667, 0.5014], ["N", 0.8333, 1.0, 0.5014], ["N", 0.6667, 0.1667, 0.5014], ["N", 0.8333, 0.5, 0.5014], ["N", 0.0, 0.8333, 0.5014], ["N", 1.0, 0.3333, 0.5014], ["Ga", 0.1667, 0.6667, 0.4572], ["Ga", 0.3333, 1.0, 0.4572], ["Ga", 0.1667, 0.1667, 0.4572], ["Ga", 0.3333, 0.5, 0.4572], ["Ga", 0.5, 0.8333, 0.4572], ["Ga", 0.5, 0.3333, 0.4572], ["Ga", 0.6667, 0.6667, 0.4572], ["Ga", 0.8333, 1.0, 0.4572], ["Ga", 0.6667, 0.1667, 0.4572], ["Ga", 0.8333, 0.5, 0.4572], ["Ga", 0.0, 0.8333, 0.4572], ["Ga", 1.0, 0.3333, 0.4572], ["N", 0.0, 0.5, 0.4428], ["N", 0.1667, 0.8333, 0.4428], ["N", 0.0, 0.0, 0.4428], ["N", 0.1667, 0.3333, 0.4428], ["N", 0.3333, 0.6667, 0.4428], ["N", 0.3333, 0.1667, 0.4428], ["N", 0.5, 0.5, 0.4428], ["N", 0.6667, 0.8333, 0.4428], ["N", 0.5, 0.0, 0.4428], ["N", 0.6667, 0.3333, 0.4428], ["N", 0.8333, 0.6667, 0.4428], ["N", 0.8333, 0.1667, 0.4428], ["Ga", 0.0, 0.5, 0.3986], ["Ga", 0.1667, 0.8333, 0.3986], ["Ga", 0.0, 0.0, 0.3986], ["Ga", 0.1667, 0.3333, 0.3986], ["Ga", 0.3333, 0.6667, 0.3986], ["Ga", 0.3333, 0.1667, 0.3986], ["Ga", 0.5, 0.5, 0.3986], ["Ga", 0.6667, 0.8333, 0.3986], ["Ga", 0.5, 0.0, 0.3986], ["Ga", 0.6667, 0.3333, 0.3986], ["Ga", 0.8333, 0.6667, 0.3986], ["Ga", 0.8333, 0.1667, 0.3986], ["N", 0.1667, 0.6667, 0.3842], ["N", 0.3333, 1.0, 0.3842], ["N", 0.1667, 0.1667, 0.3842], ["N", 0.3333, 0.5, 0.3842], ["N", 0.5, 0.8333, 0.3842], ["N", 0.5, 0.3333, 0.3842], ["N", 0.6667, 0.6667, 0.3842], ["N", 0.8333, 1.0, 0.3842], ["N", 0.6667, 0.1667, 0.3842], ["N", 0.8333, 0.5, 0.3842], ["N", 0.0, 0.8333, 0.3842], ["N", 1.0, 0.3333, 0.3842], ["H", 0.3333, 1.0, 0.3612], ["H", 0.1667, 0.1667, 0.3612], ["H", 0.3333, 0.5, 0.3612], ["H", 0.5, 0.8333, 0.3612], ["H", 0.6667, 0.6667, 0.3612], ["H", 0.6667, 0.1667, 0.3612], ["H", 0.8333, 0.5, 0.3612], ["H", 0.0, 0.8333, 0.3612], ["H", 1.0, 0.3333, 0.3612], ["Ga", 0.9947, 0.4964, 0.0025], ["Ga", 0.1639, 0.8317, 0.9996], ["Ga", 0.996, 1.0, 0.0001], ["Ga", 0.1614, 0.3323, 0.9996], ["Ga", 0.3274, 0.664, 0.9989], ["Ga", 0.3284, 0.1636, 0.999], ["Ga", 0.4982, 0.4977, 0.0006], ["Ga", 0.6631, 0.8316, 0.001], ["Ga", 0.4993, 0.0005, 1.0], ["Ga", 0.6633, 0.3314, 0.999], ["Ga", 0.8326, 0.6657, 0.9997], ["Ga", 0.8294, 0.1679, 0.0014], ["N", 0.1637, 0.665, 0.0145], ["N", 0.3324, 0.9999, 0.014], ["N", 0.1644, 0.1669, 0.0141], ["N", 0.3308, 0.499, 0.0134], ["N", 0.4944, 0.8303, 0.0141], ["N", 0.4965, 0.3297, 0.014], ["N", 0.6653, 0.6652, 0.0145], ["N", 0.8291, 0.9993, 0.0144], ["N", 0.6635, 0.1675, 0.0149], ["N", 0.8277, 0.4978, 0.0147], ["N", 0.9964, 0.8333, 0.0143], ["N", 0.997, 0.3314, 0.0159], ["Ga", 0.1669, 0.667, 0.0585], ["Ga", 0.3334, 0.0003, 0.0581], ["Ga", 0.1668, 0.167, 0.0582], ["Ga", 0.3328, 0.5, 0.058], ["Ga", 0.4989, 0.8328, 0.0583], ["Ga", 0.4996, 0.3323, 0.0581], ["Ga", 0.6669, 0.6665, 0.0585], ["Ga", 0.8331, 0.9999, 0.0586], ["Ga", 0.6661, 0.1671, 0.0586], ["Ga", 0.8319, 0.4996, 0.0586], ["Ga", 0.9995, 0.8333, 0.0583], ["Ga", 0.9999, 0.3329, 0.0592], ["N", 0.0, 0.5, 0.073], ["N", 0.1667, 0.8333, 0.073], ["N", 0.0, 0.0, 0.073], ["N", 0.1667, 0.3333, 0.073], ["N", 0.3333, 0.6667, 0.073], ["N", 0.3333, 0.1667, 0.073], ["N", 0.5, 0.5, 0.073], ["N", 0.6667, 0.8333, 0.073], ["N", 0.5, 0.0, 0.073], ["N", 0.6667, 0.3333, 0.073], ["N", 0.8333, 0.6667, 0.073], ["N", 0.8333, 0.1667, 0.073], ["Ga", 0.0, 0.5, 0.1172], ["Ga", 0.1667, 0.8333, 0.1172], ["Ga", 0.0, 0.0, 0.1172], ["Ga", 0.1667, 0.3333, 0.1172], ["Ga", 0.3333, 0.6667, 0.1172], ["Ga", 0.3333, 0.1667, 0.1172], ["Ga", 0.5, 0.5, 0.1172], ["Ga", 0.6667, 0.8333, 0.1172], ["Ga", 0.5, 0.0, 0.1172], ["Ga", 0.6667, 0.3333, 0.1172], ["Ga", 0.8333, 0.6667, 0.1172], ["Ga", 0.8333, 0.1667, 0.1172], ["N", 0.1667, 0.6667, 0.1316], ["N", 0.3333, 1.0, 0.1316], ["N", 0.1667, 0.1667, 0.1316], ["N", 0.3333, 0.5, 0.1316], ["N", 0.5, 0.8333, 0.1316], ["N", 0.5, 0.3333, 0.1316], ["N", 0.6667, 0.6667, 0.1316], ["N", 0.8333, 1.0, 0.1316], ["N", 0.6667, 0.1667, 0.1316], ["N", 0.8333, 0.5, 0.1316], ["N", 0.0, 0.8333, 0.1316], ["N", 1.0, 0.3333, 0.1316], ["Ga", 0.1667, 0.6667, 0.1758], ["Ga", 0.3333, 1.0, 0.1758], ["Ga", 0.1667, 0.1667, 0.1758], ["Ga", 0.3333, 0.5, 0.1758], ["Ga", 0.5, 0.8333, 0.1758], ["Ga", 0.5, 0.3333, 0.1758], ["Ga", 0.6667, 0.6667, 0.1758], ["Ga", 0.8333, 1.0, 0.1758], ["Ga", 0.6667, 0.1667, 0.1758], ["Ga", 0.8333, 0.5, 0.1758], ["Ga", 0.0, 0.8333, 0.1758], ["Ga", 1.0, 0.3333, 0.1758], ["N", 0.0, 0.5, 0.1902], ["N", 0.1667, 0.8333, 0.1902], ["N", 0.0, 0.0, 0.1902], ["N", 0.1667, 0.3333, 0.1902], ["N", 0.3333, 0.6667, 0.1902], ["N", 0.3333, 0.1667, 0.1902], ["N", 0.5, 0.5, 0.1902], ["N", 0.6667, 0.8333, 0.1902], ["N", 0.5, 0.0, 0.1902], ["N", 0.6667, 0.3333, 0.1902], ["N", 0.8333, 0.6667, 0.1902], ["N", 0.8333, 0.1667, 0.1902], ["Ga", 0.0, 0.5, 0.2344], ["Ga", 0.1667, 0.8333, 0.2344], ["Ga", 0.0, 0.0, 0.2344], ["Ga", 0.1667, 0.3333, 0.2344], ["Ga", 0.3333, 0.6667, 0.2344], ["Ga", 0.3333, 0.1667, 0.2344], ["Ga", 0.5, 0.5, 0.2344], ["Ga", 0.6667, 0.8333, 0.2344], ["Ga", 0.5, 0.0, 0.2344], ["Ga", 0.6667, 0.3333, 0.2344], ["Ga", 0.8333, 0.6667, 0.2344], ["Ga", 0.8333, 0.1667, 0.2344], ["N", 0.1667, 0.6667, 0.2488], ["N", 0.3333, 1.0, 0.2488], ["N", 0.1667, 0.1667, 0.2488], ["N", 0.3333, 0.5, 0.2488], ["N", 0.5, 0.8333, 0.2488], ["N", 0.5, 0.3333, 0.2488], ["N", 0.6667, 0.6667, 0.2488], ["N", 0.8333, 1.0, 0.2488], ["N", 0.6667, 0.1667, 0.2488], ["N", 0.8333, 0.5, 0.2488], ["N", 0.0, 0.8333, 0.2488], ["N", 1.0, 0.3333, 0.2488], ["H", 0.3333, 1.0, 0.2718], ["H", 0.1667, 0.1667, 0.2718], ["H", 0.3333, 0.5, 0.2718], ["H", 0.5, 0.8333, 0.2718], ["H", 0.6667, 0.6667, 0.2718], ["H", 0.6667, 0.1667, 0.2718], ["H", 0.8333, 0.5, 0.2718], ["H", 0.0, 0.8333, 0.2718], ["H", 1.0, 0.3333, 0.2718], ["O", 0.0355, 0.2622, 0.8433], ["O", 0.2512, 0.1909, 0.8495], ["O", 0.6598, 0.3185, 0.6765], ["Sc", 0.1818, 0.4131, 0.8147], ["Hf", 0.1099, 0.0028, 0.8693], ["Sc", 0.8543, 0.508, 0.9329], ["O", 0.0443, 0.2582, 0.7846], ["O", 0.2376, 0.694, 0.7296], ["Sc", 0.8579, 0.006, 0.6978], ["O", 0.3273, 0.6821, 0.6752], ["O", 0.9719, 0.9664, 0.8358], ["O", 0.2049, 0.8229, 0.783], ["Hf", 0.9003, 0.0731, 0.8105], ["Hf", 0.7159, 0.43, 0.7637], ["O", 0.9898, 0.8357, 0.8977], ["O", 0.0885, 0.1198, 0.9022], ["O", 0.0119, 0.4953, 0.6769], ["Sc", 0.4203, 0.0217, 0.8769], ["O", 0.4833, 0.9742, 0.7917], ["O", 0.2609, 0.0031, 0.8981], ["O", 0.7393, 0.8954, 0.7912], ["O", 0.8336, 0.5809, 0.8563], ["O", 0.2107, 0.9359, 0.7264], ["O", 0.8709, 0.846, 0.7206], ["Sc", 0.0177, 0.6994, 0.8743], ["O", 0.7739, 0.1417, 0.7842], ["O", 0.7978, 0.3397, 0.9035], ["Hf", 0.4747, 0.3192, 0.9316], ["Hf", 0.5005, 0.5466, 0.8739], ["Hf", 0.9087, 0.246, 0.7491], ["O", 0.7019, 0.8371, 0.6745], ["O", 0.0277, 0.0125, 0.6748], ["O", 0.6445, 0.563, 0.7824], ["Sc", 0.492, 0.819, 0.9372], ["O", 0.1312, 0.3377, 0.9586], ["O", 0.0623, 0.3469, 0.9034], ["Sc", 0.6091, 0.9297, 0.763], ["Sc", 0.0871, 0.9095, 0.8036], ["Hf", 0.2051, 0.5225, 0.7034], ["O", 0.1766, 0.5842, 0.8023], ["O", 0.6581, 0.3226, 0.956], ["O", 0.5329, 0.2065, 0.9038], ["Sc", 0.8814, 0.2504, 0.8714], ["Sc", 0.4963, 0.3439, 0.6977], ["Hf", 0.0781, 0.6176, 0.7616], ["O", 0.0539, 0.4434, 0.7376], ["O", 0.3445, 0.1978, 0.6716], ["O", 0.317, 0.4903, 0.8532], ["O", 0.6466, 0.5056, 0.9059], ["O", 0.545, 0.7109, 0.9041], ["O", 0.7552, 0.0539, 0.7297], ["O", 0.8106, 0.1031, 0.9053], ["Sc", 0.6815, 0.6775, 0.7], ["Sc", 0.1845, 0.1917, 0.6951], ["O", 0.0031, 0.006, 0.7772], ["O", 0.3277, 0.2408, 0.7296], ["Sc", 0.1341, 0.5123, 0.9344], ["O", 0.7489, 0.0546, 0.8432], ["O", 0.9062, 0.7377, 0.7954], ["O", 0.4972, 0.1634, 0.8434], ["O", 0.3415, 0.5018, 0.7303], ["Sc", 0.8197, 0.8091, 0.7647], ["Sc", 0.6759, 0.3729, 0.8697], ["O", 0.2722, 0.1034, 0.789], ["Sc", 0.6451, 0.1607, 0.815], ["Sc", 0.6646, 0.658, 0.9369], ["Sc", 0.0308, 0.8241, 0.703], ["Hf", 0.9836, 0.171, 0.9341], ["O", 0.4477, 0.7202, 0.7854], ["O", 0.6398, 0.7211, 0.8493], ["O", 0.6438, 0.8079, 0.9595], ["O", 0.4909, 0.9963, 0.7317], ["Sc", 0.4101, 0.2611, 0.8187], ["Sc", 0.1942, 0.3075, 0.8775], ["O", 0.3726, 0.3779, 0.9023], ["O", 0.1521, 0.8617, 0.845], ["O", 0.9541, 0.6418, 0.7308], ["O", 0.9798, 0.4854, 0.9612], ["Sc", 0.1834, 0.2008, 0.7636], ["O", 0.1663, 0.8268, 0.6725], ["O", 0.8132, 0.1434, 0.6745], ["O", 0.1585, 0.8417, 0.9594], ["O", 0.6189, 0.7361, 0.7406], ["O", 0.3239, 0.1672, 0.9566], ["O", 0.6594, 0.4882, 0.724], ["O", 0.5741, 0.269, 0.7867], ["O", 0.041, 0.5958, 0.9077], ["Sc", 0.8465, 0.4861, 0.6983], ["O", 0.0355, 0.1778, 0.7265], ["O", 0.0009, 0.0213, 0.9584], ["O", 0.5278, 0.5123, 0.6747], ["O", 0.317, 0.662, 0.9559], ["O", 0.8936, 0.4678, 0.7804], ["Hf", 0.6714, 0.1533, 0.9287], ["O", 0.8439, 0.6568, 0.6761], ["Sc", 0.6174, 0.8823, 0.8675], ["Sc", 0.3295, 0.8598, 0.6996], ["Hf", 0.4686, 0.5723, 0.7647], ["O", 0.4945, 0.0006, 0.6731], ["O", 0.826, 0.1735, 0.9598], ["Sc", 0.7411, 0.6401, 0.8258], ["O", 0.7656, 0.3104, 0.7307], ["O", 0.4311, 0.8521, 0.8503], ["O", 0.5149, 0.4896, 0.9589], ["O", 0.7781, 0.3094, 0.8434], ["O", 0.3305, 0.3859, 0.7911], ["O", 0.821, 0.6492, 0.9576], ["O", 0.5435, 0.9669, 0.9021], ["Hf", 0.3402, 0.7868, 0.8099], ["Sc", 0.136, 0.9674, 0.9349], ["O", 0.5291, 0.0018, 0.9588], ["Sc", 0.352, 0.0152, 0.7594], ["Sc", 0.6515, 0.1304, 0.7003], ["O", 0.56, 0.4444, 0.8435], ["O", 0.1849, 0.3564, 0.6751]]}, "definitions": "The barrier for holes is the channel's valence edge less the insulator's, and that for electrons is the insulator's conduction edge less the channel's. By our own rule, the glass's valence edge passes over one filled level for every 20 anions, which in oxides usually puts it 0.2 to 0.7 eV under the highest, and with nitrogen can put it further. Its conduction edge passes over up to as many empty levels that are spread over fewer than ten atoms.", "run_times": ["r²SCAN and HSE06 on the channel's crystal (4 atoms): 11 s on 16 vCPUs (Intel Xeon).", "melt, quench and vibrations of the glass with PET-MAD, 6 runs (106 atoms): 2,144 to 2,496 s each on 4 vCPUs (AMD EPYC).", "r²SCAN relaxation of the glass in the DFT code, 6 runs (106 atoms): 123 to 432 s each on 16 vCPUs (AMD EPYC).", "levels of the glass in the DFT code, once with HSE06 and twice with dielectric-dependent PBE0, 6 runs (106 atoms): 331 to 593 s each on 16 vCPUs (AMD EPYC).", "melt and quench of the insulator on the channel with PET-MAD, 10 runs (283 atoms): 889 to 1,781 s each on 16 vCPUs (AMD EPYC, Intel Xeon).", "r²SCAN relaxation of the stack in the DFT code, 10 runs (373 atoms): 397 to 949 s each on 16 vCPUs (AMD EPYC, Intel Xeon)."]}